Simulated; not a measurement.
{"formula": "Ba3GeO5", "space_group": "I4/mcm", "property": "phonon spectrum", "method": {"name": "harmonic phonons by finite displacements in r²SCAN", "program": "Our DFT code for the forces and phonopy 4.13 for the interpolation, with our own scripts for the force constants and sums", "known_error": "In our tests of r²SCAN, 11 of 136 crystals with a measured structure had an imaginary mode, and in 7 crystals whose lowest mode was at 20i to 73i cm⁻¹, VASP's lay within 9 cm⁻¹ of it."}, "notes": ["The force constants are from frozen waves at 4 distinct wavevectors, on a superlattice that is at least 14 Å across.", "The LO–TO splitting is from Born charges and ε∞ found by perturbation theory in our DFT code with r²SCAN.", "The optical frequencies at Γ are without the shift of the longitudinal modes.", "The zone's boundary is listed only where a wave doubles the cell.", "The dispersion's lines are in the reciprocal axes of the conventional cell, and run from Γ up to the wave that doubles the primitive cell. A point with * is interpolated, which is least sure for the lowest branches, and can make a real mode imaginary. At ζ = 0 the longitudinal modes have their shift for that direction.", "A negative frequency is an imaginary one.", "Wavevectors q are in the reciprocal axes of the conventional cell.", "The remaining notes are on the crystal's structure and ground state.", "The gap in r²SCAN is typically 20 to 30% too narrow, by our tests."], "caution": "Some of these results are doubtful; see the notes after them.", "structure": {"cell": {"a": 7.319, "c": 11.636}, "sites": [["Ba", "4a", 0, 0, 0.25], ["Ba", "8h", 0.1818, 0.6818, 0], ["Ge", "4b", 0, 0.5, 0.25], ["O", "4c", 0, 0, 0], ["O", "16l", 0.1348, 0.6348, 0.3424]], "relaxed_in": "r²SCAN", "starting_structure": "a calculated one from the Materials Project"}, "values": {"has_imaginary_modes": true, "most_imaginary_frequency_cm-1": -81, "most_imaginary_at": "q = (0, 0, 1)", "highest_frequency_cm-1": 774, "optical_frequencies_at_gamma_cm-1": [-37, 42, 54, 54, 68, 74, 74, 83, 83, 94, 98, 106, 106, 106, 109, 115, 115, 121, 133, 133, 135, 135, 154, 163, 168, 175, 175, 181, 187, 239, 239, 255, 278, 305, 305, 338, 346, 353, 354, 354, 366, 366, 379, 701, 701, 712, 712, 719, 726, 752, 754], "highest_longitudinal_frequency_at_gamma_cm-1": 774, "frequencies_at_zone_boundary_cm-1": {"q = (0, 0, 1)": [-81, 57, 60, 60, 68, 70, 70, 72, 72, 81, 97, 99, 99, 102, 102, 110, 113, 113, 113, 119, 127, 127, 131, 131, 147, 157, 169, 176, 176, 190, 206, 240, 240, 241, 252, 295, 311, 322, 322, 329, 329, 359, 368, 376, 376, 385, 697, 697, 720, 720, 721, 755, 762, 774], "q = (1/2, 1/2, 0)": [-28, 35, 55, 55, 62, 70, 76, 77, 80, 86, 86, 87, 92, 102, 110, 110, 113, 114, 118, 123, 123, 128, 130, 133, 164, 165, 166, 168, 169, 178, 195, 213, 233, 252, 256, 276, 296, 297, 313, 328, 338, 354, 374, 389, 394, 411, 696, 705, 714, 720, 733, 736, 754, 764], "q = (1/2, 0, 1/2)": [45, 45, 56, 56, 60, 60, 74, 74, 76, 76, 92, 92, 96, 96, 104, 104, 119, 119, 123, 123, 130, 130, 136, 136, 152, 152, 156, 156, 179, 179, 194, 194, 273, 273, 290, 290, 292, 292, 313, 313, 349, 349, 378, 378, 390, 390, 700, 700, 718, 718, 739, 739, 757, 757]}, "dispersion_cm-1": {"(ζ, 0, 0)": {"ζ = 0": [-37, 0, 0, 0, 42, 54, 54, 68, 74, 78, 83, 83, 94, 98, 106, 106, 108, 109, 115, 121, 125, 133, 133, 135, 154, 163, 168, 175, 175, 176, 181, 187, 239, 255, 278, 282, 305, 338, 346, 346, 353, 354, 354, 366, 379, 409, 701, 701, 712, 719, 726, 752, 754, 755], "ζ = 1/2*": [-37, 48, 55, 58, 59, 65, 72, 78, 82, 87, 89, 89, 98, 99, 100, 100, 107, 114, 125, 125, 126, 131, 139, 140, 144, 146, 160, 162, 175, 184, 188, 206, 266, 282, 288, 290, 293, 294, 299, 333, 350, 356, 358, 379, 389, 398, 698, 702, 717, 720, 733, 743, 754, 759], "ζ = 1": [-81, 57, 60, 60, 68, 70, 70, 72, 72, 81, 97, 99, 99, 102, 102, 110, 113, 113, 113, 119, 127, 127, 131, 131, 147, 157, 169, 176, 176, 190, 206, 240, 240, 241, 252, 295, 311, 322, 322, 329, 329, 359, 368, 376, 376, 385, 697, 697, 720, 720, 721, 755, 762, 774]}, "(ζ, ζ, 0)": {"ζ = 0": [-37, 0, 0, 0, 42, 54, 54, 68, 74, 78, 83, 83, 94, 98, 106, 106, 108, 109, 115, 121, 125, 133, 133, 135, 154, 163, 168, 175, 175, 176, 181, 187, 239, 255, 278, 282, 305, 338, 346, 346, 353, 354, 354, 366, 379, 409, 701, 701, 712, 719, 726, 752, 754, 755], "ζ = 1/4*": [-27, 37, 50, 51, 52, 60, 63, 72, 73, 81, 87, 93, 97, 101, 101, 104, 112, 115, 115, 124, 129, 129, 131, 132, 149, 165, 170, 175, 175, 178, 185, 194, 225, 269, 285, 288, 296, 300, 323, 336, 348, 356, 367, 378, 381, 416, 698, 703, 713, 719, 728, 743, 754, 761], "ζ = 1/2": [-28, 35, 55, 55, 62, 70, 76, 77, 80, 86, 86, 87, 92, 102, 110, 110, 113, 114, 118, 123, 123, 128, 130, 133, 164, 165, 166, 168, 169, 178, 195, 213, 233, 252, 256, 276, 296, 297, 313, 328, 338, 354, 374, 389, 394, 411, 696, 705, 714, 720, 733, 736, 754, 764]}, "(0, 0, ζ)": {"ζ = 0": [0, 0, 0, 42, 54, 54, 68, 74, 74, 83, 83, 84, 94, 98, 106, 106, 106, 109, 115, 115, 121, 133, 133, 135, 135, 158, 168, 175, 175, 181, 187, 239, 239, 255, 261, 278, 305, 305, 338, 353, 354, 354, 366, 366, 379, 394, 701, 701, 712, 712, 726, 752, 754, 774], "ζ = 1/2*": [40, 40, 48, 53, 60, 64, 64, 68, 75, 75, 87, 87, 94, 97, 102, 102, 111, 114, 118, 118, 127, 127, 136, 136, 136, 151, 175, 175, 177, 182, 196, 239, 239, 249, 254, 285, 310, 310, 324, 344, 344, 360, 370, 371, 371, 390, 698, 698, 717, 717, 723, 754, 758, 774], "ζ = 1": [-81, 57, 60, 60, 68, 70, 70, 72, 72, 81, 97, 99, 99, 102, 102, 110, 113, 113, 113, 119, 127, 127, 131, 131, 147, 157, 169, 176, 176, 190, 206, 240, 240, 241, 252, 295, 311, 322, 322, 329, 329, 359, 368, 376, 376, 385, 697, 697, 720, 720, 721, 755, 762, 774]}}, "density_of_states": {"bin_width_cm-1": 40, "percent_of_modes": [1, 15, 18, 14, 9, 2, 5, 7, 6, 7, 1, 0, 0, 0, 0, 0, 0, 6, 7, 1], "percent_imaginary": 0.8}, "mean_frequency_cm-1": null, "zero_point_energy_meV_per_atom": null, "vibrational_entropy_J_per_K_mol_atoms": null, "isochoric_heat_capacity_J_per_K_mol_atoms": null}, "ground_state": {"method": "r²SCAN", "program": "our DFT code", "energy_above_hull_meV_per_atom": 0, "magnetic_order": "none"}, "notes_on_the_results": {"notes": ["There are imaginary modes at 3 of the 4 wavevectors that were calculated. The lowest calculated mode is 81i cm⁻¹ at the zone-boundary point q = (0, 0, 1). It has 92% of its kinetic energy on O. O moves furthest. So the crystal would distort at 0 K, unless zero-point motion prevents it. Heat can make such a structure stable, which harmonic phonons can't show.", "The sums over the modes don't count as values, since they need every mode to be real. With every imaginary mode, which is 0.8% of all, taken as a real one of the same size, the sums over the zone give a mean frequency of 259 cm⁻¹, a zero-point energy of 48.1 meV per atom, and at 298 K an entropy of 30.3 and a heat capacity of 21.1 J/(K·mol of atoms). The lowest gap in the spectrum runs from 416 to 696 cm⁻¹."]}, "run_times": {"this_property": ["Our DFT code, r²SCAN single point (18 atoms, 4×4×4 k-mesh): 18 s on 4 vCPUs (AMD EPYC).", "Our DFT code, r²SCAN single point, 41 runs: from 8 s (18 atoms, 4×4×4 k-mesh) to 35 s (36 atoms, 32 k-points) on 16 vCPUs (AMD EPYC), summing to 15 min.", "Our DFT code, r²SCAN DFPT permittivity and Born charges with their ground state (18 atoms, 32 k-points, further k-points of its own for the field's response): 14 s on 16 vCPUs (AMD EPYC).", "phonopy, phonon spectrum and thermal properties from given force constants (18 atoms): 3 s on 4 vCPUs (AMD EPYC).", "phonopy, phonon density of states from given force constants (18 atoms): 2 s on 4 vCPUs (AMD EPYC).", "phonopy, phonon dispersion from given force constants (18 atoms): 2 s on 4 vCPUs (AMD EPYC).", "Together these used 4.2 vCPU-hours."]}}